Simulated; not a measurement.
{"material": "amorphous Ta₀.₉Si₀.₁O₂.₄₅ on monolayer MoTe₂", "family": "amorphous insulators on monolayer channels", "design": {"channel": "MoTe2", "host": "Ta", "guest": "Si", "share": 0.1, "nitrogen": 0}, "what": "one cell of amorphous Ta₀.₉Si₀.₁O₂.₄₅", "formula": "Ta26O71Si3", "method": "Quenched from the melt with the learned potential PET-MAD, which also gave the vibrations, and relaxed with its cell in r²SCAN (our DFT code). The gap with vibrations is from one snapshot, so its difference from the gap at rest is noisy. A gap is at Γ. It passes over one filled level for every 20 anions, and up to as many empty ones that are spread over fewer than ten atoms. The optical permittivity is from r²SCAN in VASP.", "check_against_measurements": {"summary": "This method failed its check, against 20 barriers for holes by photoemission on MoS₂ and WS₂ of one or more layers. A change of insulator was 1.31 eV off (root mean square), where 0.5 was allowed and predicting no change gives 1.28. The values were 1.0 eV off, and the worst, one each of TiO₂ and ZnO, 2.5 eV. Three changes of channel on silica were 0.95 eV off, against 0.57. Six conduction edges by internal photoemission were from 0.4 eV too low to 1.4 eV too high. These figures are from before hydrogen was tethered to the anions in the melt. The channel's gap, which the barrier for electrons subtracts, is unchecked, as are the density, the permittivity and the bonds.", "properties": {}}, "caveats": ["By our own rule, a cell is partly crystallised if its cations' strongest Bragg peak is over half a perfect crystal's. Glassy ones have 0.15 to 0.4 of it, and some lie between.", "The hybrid's gaps of these glasses can miss those of real films by about 2 eV either way. Silica's is 9.9 eV against a measured 8.9 (Afanas'ev and Stesmans, 2000)."], "quench_ps": 14.1, "partly_crystallised": false, "density_g_cm3": 6.04, "optical_permittivity_zz": 3.466, "gap_ev": {"r2scan": 4.043, "hse06": 5.11, "dielectric_dependent_pbe0": 6.24, "dielectric_dependent_pbe0_with_vibrations": 5.895}, "cations": {"Si": {"anions_around": 4.0, "median_bond_angstrom": 1.636}, "Ta": {"anions_around": 5.5, "median_bond_angstrom": 1.943}}, "largest_force_left_ev_angstrom": 0.042, "structure_from_learned_potential": {"lattice_angstrom": [[11.718, 0.0, 0.0], [0.0, 11.718, 0.0], [0.0, 0.0, 11.718]], "sites_fractional": [["O", 0.595, 0.2542, 0.2985], ["Ta", 0.2028, 0.2076, 0.2342], ["Ta", 0.6824, 0.0216, 0.8134], ["Ta", 0.7381, 0.7994, 0.2923], ["O", 0.4188, 0.9002, 0.9829], ["O", 0.8084, 0.4145, 0.2846], ["O", 0.3483, 0.4604, 0.3021], ["Ta", 0.012, 0.9596, 0.255], ["Ta", 0.7615, 0.7986, 0.0125], ["O", 0.7299, 0.6413, 0.9727], ["O", 0.1078, 0.6063, 0.105], ["O", 0.0764, 0.8485, 0.1703], ["Ta", 0.4777, 0.5655, 0.7019], ["Ta", 0.4072, 0.019, 0.0993], ["O", 0.8947, 0.5464, 0.7861], ["O", 0.7272, 0.8712, 0.8729], ["O", 0.9165, 0.7921, 0.0279], ["O", 0.2275, 0.04, 0.4986], ["Ta", 0.926, 0.8021, 0.5546], ["O", 0.1195, 0.488, 0.8445], ["Ta", 0.6122, 0.0845, 0.3205], ["Si", 0.357, 0.7713, 0.2836], ["O", 0.4495, 0.7034, 0.3604], ["O", 0.4332, 0.0509, 0.6126], ["O", 0.6046, 0.47, 0.1093], ["O", 0.801, 0.529, 0.523], ["O", 0.5318, 0.9583, 0.7971], ["O", 0.282, 0.0605, 0.1889], ["O", 0.7581, 0.1008, 0.2546], ["Ta", 0.7948, 0.0963, 0.0952], ["O", 0.2809, 0.451, 0.0464], ["O", 0.6333, 0.3851, 0.9129], ["Ta", 0.8645, 0.5351, 0.3773], ["O", 0.681, 0.7541, 0.1541], ["O", 0.0563, 0.8633, 0.6185], ["O", 0.3087, 0.8718, 0.622], ["O", 0.4077, 0.8567, 0.1853], ["Ta", 0.5987, 0.548, 0.9654], ["O", 0.4504, 0.0727, 0.3748], ["O", 0.7627, 0.1014, 0.9276], ["O", 0.1471, 0.3704, 0.2294], ["O", 0.8661, 0.896, 0.2716], ["Ta", 0.1125, 0.5777, 0.4962], ["O", 0.0835, 0.1103, 0.2811], ["O", 0.6326, 0.9189, 0.3215], ["O", 0.414, 0.2788, 0.5311], ["Ta", 0.3641, 0.1263, 0.492], ["O", 0.3208, 0.3404, 0.8648], ["O", 0.8075, 0.8954, 0.4896], ["Si", 0.7023, 0.9681, 0.547], ["O", 0.6772, 0.7064, 0.4119], ["O", 0.7576, 0.393, 0.6931], ["O", 0.1639, 0.5892, 0.3331], ["O", 0.5424, 0.0663, 0.1631], ["O", 0.943, 0.057, 0.1194], ["O", 0.2067, 0.4432, 0.5205], ["O", 0.6683, 0.0811, 0.4781], ["O", 0.0499, 0.9057, 0.4064], ["O", 0.3547, 0.2701, 0.1678], ["Ta", 0.3389, 0.3981, 0.4494], ["O", 0.6207, 0.1693, 0.763], ["O", 0.3168, 0.543, 0.7172], ["O", 0.1962, 0.7104, 0.5164], ["O", 0.2939, 0.6481, 0.9376], ["O", 0.6097, 0.5945, 0.5897], ["Ta", 0.3063, 0.2736, 0.0167], ["Ta", 0.0777, 0.741, 0.0293], ["Ta", 0.6332, 0.3282, 0.767], ["O", 0.0617, 0.588, 0.6543], ["O", 0.9687, 0.6808, 0.4641], ["Ta", 0.366, 0.7563, 0.0359], ["O", 0.4286, 0.5213, 0.52], ["O", 0.2749, 0.8455, 0.3644], ["Ta", 0.6728, 0.3638, 0.2131], ["O", 0.0478, 0.6906, 0.874], ["Ta", 0.5555, 0.6016, 0.4307], ["O", 0.5152, 0.3976, 0.6941], ["O", 0.8345, 0.7208, 0.6561], ["Ta", 0.1911, 0.8769, 0.5048], ["O", 0.756, 0.001, 0.6727], ["O", 0.1665, 0.2216, 0.0612], ["Ta", 0.2799, 0.4982, 0.8721], ["O", 0.0032, 0.4739, 0.4153], ["O", 0.7348, 0.948, 0.0821], ["O", 0.6037, 0.4859, 0.3418], ["O", 0.4692, 0.7314, 0.7095], ["O", 0.5049, 0.673, 0.021], ["O", 0.591, 0.886, 0.5683], ["Ta", 0.2168, 0.5117, 0.2041], ["O", 0.8481, 0.6605, 0.2817], ["O", 0.3877, 0.1332, 0.9848], ["O", 0.6439, 0.5754, 0.788], ["Ta", 0.7694, 0.5628, 0.6818], ["Ta", 0.4631, 0.8911, 0.6676], ["Si", 0.0303, 0.5804, 0.7898], ["O", 0.4609, 0.5282, 0.8679], ["O", 0.2096, 0.8249, 0.0096], ["O", 0.3135, 0.6769, 0.1844], ["O", 0.2689, 0.2451, 0.3826], ["O", 0.7418, 0.2628, 0.1103]]}, "structure_after_r2scan": {"lattice_angstrom": [[12.048, 0.038, -0.221], [0.038, 11.45, -0.173], [-0.221, -0.173, 11.813]], "sites_fractional": [["O", 0.5918, 0.2479, 0.3093], ["Ta", 0.2093, 0.2089, 0.2234], ["Ta", 0.6731, 0.014, 0.8162], ["Ta", 0.7517, 0.7948, 0.2939], ["O", 0.4188, 0.895, 0.9874], ["O", 0.782, 0.4288, 0.2956], ["O", 0.3382, 0.4724, 0.3043], ["Ta", 0.0074, 0.9722, 0.2477], ["Ta", 0.7635, 0.7904, 0.0122], ["O", 0.727, 0.6285, 0.9769], ["O", 0.1101, 0.6121, 0.0966], ["O", 0.065, 0.8632, 0.1542], ["Ta", 0.4865, 0.5642, 0.6984], ["Ta", 0.413, 0.0204, 0.1003], ["O", 0.9087, 0.5378, 0.7862], ["O", 0.7156, 0.8617, 0.8768], ["O", 0.9147, 0.7839, 0.0142], ["O", 0.233, 0.0506, 0.4978], ["Ta", 0.9183, 0.8047, 0.5779], ["O", 0.132, 0.4857, 0.8305], ["Ta", 0.612, 0.0762, 0.3285], ["Si", 0.3634, 0.777, 0.2882], ["O", 0.4608, 0.7161, 0.3663], ["O", 0.4397, 0.0533, 0.6036], ["O", 0.5873, 0.4642, 0.1114], ["O", 0.81, 0.5297, 0.5401], ["O", 0.5237, 0.9608, 0.7968], ["O", 0.2884, 0.0614, 0.1844], ["O", 0.7529, 0.0984, 0.2663], ["Ta", 0.7773, 0.0976, 0.107], ["O", 0.2794, 0.454, 0.0424], ["O", 0.6327, 0.3776, 0.9148], ["Ta", 0.8521, 0.549, 0.3853], ["O", 0.6958, 0.7443, 0.1565], ["O", 0.0527, 0.8807, 0.6066], ["O", 0.3076, 0.8759, 0.6185], ["O", 0.4106, 0.8601, 0.1912], ["Ta", 0.5951, 0.5409, 0.9694], ["O", 0.453, 0.0685, 0.3714], ["O", 0.7365, 0.0977, 0.9397], ["O", 0.1498, 0.3718, 0.2165], ["O", 0.8698, 0.9006, 0.2776], ["Ta", 0.1034, 0.5786, 0.4884], ["O", 0.0887, 0.1209, 0.2671], ["O", 0.6383, 0.907, 0.3254], ["O", 0.4101, 0.2854, 0.5316], ["Ta", 0.3679, 0.1299, 0.4848], ["O", 0.3307, 0.3368, 0.8633], ["O", 0.7992, 0.882, 0.4953], ["Si", 0.6967, 0.957, 0.554], ["O", 0.6992, 0.6729, 0.3978], ["O", 0.7626, 0.3861, 0.7012], ["O", 0.1461, 0.5893, 0.3256], ["O", 0.5502, 0.0601, 0.1653], ["O", 0.9259, 0.0731, 0.1249], ["O", 0.2063, 0.4504, 0.511], ["O", 0.667, 0.0734, 0.4864], ["O", 0.068, 0.9232, 0.3891], ["O", 0.3599, 0.2771, 0.1669], ["Ta", 0.3379, 0.4065, 0.4476], ["O", 0.628, 0.164, 0.7513], ["O", 0.3269, 0.536, 0.7109], ["O", 0.1813, 0.7166, 0.5093], ["O", 0.3016, 0.649, 0.931], ["O", 0.6158, 0.5951, 0.5899], ["Ta", 0.312, 0.2794, 0.0159], ["Ta", 0.079, 0.7463, 0.0213], ["Ta", 0.6381, 0.3256, 0.7656], ["O", 0.0615, 0.5897, 0.6477], ["O", 0.9562, 0.6915, 0.4752], ["Ta", 0.3674, 0.7519, 0.042], ["O", 0.4305, 0.5313, 0.5208], ["O", 0.2806, 0.8454, 0.37], ["Ta", 0.6527, 0.3652, 0.2243], ["O", 0.0572, 0.6942, 0.8643], ["Ta", 0.5573, 0.6044, 0.4349], ["O", 0.5232, 0.3932, 0.6869], ["O", 0.8393, 0.7232, 0.6818], ["Ta", 0.1872, 0.8855, 0.4986], ["O", 0.7533, 0.9839, 0.6812], ["O", 0.1784, 0.2184, 0.0516], ["Ta", 0.289, 0.4969, 0.8599], ["O", 0.988, 0.4782, 0.4138], ["O", 0.7361, 0.9393, 0.0877], ["O", 0.5738, 0.4761, 0.3461], ["O", 0.4699, 0.7312, 0.704], ["O", 0.5046, 0.6696, 0.0299], ["O", 0.5863, 0.8764, 0.5681], ["Ta", 0.2131, 0.5182, 0.2005], ["O", 0.8674, 0.6635, 0.2795], ["O", 0.3959, 0.1335, 0.988], ["O", 0.6451, 0.5692, 0.7878], ["Ta", 0.7763, 0.558, 0.6923], ["Ta", 0.4585, 0.8937, 0.6618], ["Si", 0.0388, 0.5775, 0.782], ["O", 0.4665, 0.5282, 0.8635], ["O", 0.2127, 0.8233, 0.0177], ["O", 0.3155, 0.6776, 0.1906], ["O", 0.2775, 0.2503, 0.3727], ["O", 0.7234, 0.2634, 0.1225]]}, "run_times": ["r²SCAN and HSE06 on the channel in our DFT code, 2 runs (3 to 12 atoms): 17 to 235 s each on 16 vCPUs (AMD EPYC, Intel Xeon).", "melt, quench and vibrations of the glass with PET-MAD, 6 runs (100 atoms): 1,555 to 1,980 s each on 4 vCPUs (AMD EPYC).", "r²SCAN relaxation of the glass in our DFT code, 6 runs (100 atoms): 198 to 371 s each on 16 vCPUs (AMD EPYC, Intel Xeon).", "levels of the glass in our DFT code, once with HSE06 and twice with dielectric-dependent PBE0, 6 runs (100 atoms): 230 to 503 s each on 16 vCPUs (AMD EPYC, Intel Xeon).", "melt and quench of the film with PET-MAD, 16 runs (150 atoms): 1,159 to 2,894 s each on 4 vCPUs (AMD EPYC, Intel Xeon).", "relaxation of the sheet on the film with PET-MAD and D3, 16 runs (186 atoms): 396 to 979 s each on 4 vCPUs (AMD EPYC, Intel Xeon).", "r²SCAN+rVV10 relaxation of the stack in our DFT code, 16 runs (186 atoms): 117 to 529 s each on 16 vCPUs (AMD EPYC, Intel Xeon)."]}